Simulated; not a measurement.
{"formula": "Sr2CaBiN", "space_group": "P4/mmm", "property": "refractive index and optical absorption", "method": {"name": "r²SCAN+rVV10 by independent particles, moved to HSE06's gap, without excitons, local fields, phonons or spin–orbit coupling", "program": "dft", "known_error": "In our test on PbTe, whose gap spin–orbit coupling nearly closes, this method falsely made it a solar cell of 28% efficiency."}, "notes": ["If p, d or f levels of Bi form a band edge, spin–orbit coupling mixes them, which can shrink the spread between polarisations.", "The onsets share the error of HSE06's gap. In our tests on 56 compounds of Tl, Pb or Bi, HSE06 without spin–orbit coupling missed the measured gap by 0.5 eV on average, and was usually too wide.", "The remaining notes are on the crystal's structure and ground state.", "The ground state's two gaps alone don't show whether spin–orbit coupling has inverted the bands.", "Without spin–orbit coupling, the gap in r²SCAN+rVV10 of a compound of Pb, Bi or Po can be far wider than the real one, as it is in PbTe and Bi₂Te₃.", "With spin–orbit coupling a gap in r²SCAN+rVV10 is usually too narrow, unless the bands are inverted, so it needn't be nearer the real one than the gap without."], "caution": "Some of these results are doubtful; see the notes after them.", "values": {"refractive_index_at_long_wavelengths": 3.05, "electronic_permittivity": 9.32, "refractive_index_at_589_nm": 3.54, "refractive_index_at_589_nm_by_polarisation": {"across c": 3.59, "along c": 3.46}, "birefringence_at_long_wavelengths": 0.194, "birefringence_at_589_nm": 0.127, "abbe_number": null, "onset_of_direct_absorption_at_1_per_μm_eV": 0.69, "onset_above_band_gap_eV": 0.05, "onset_of_direct_absorption_at_10_per_μm_eV": 2.03, "direct_absorption_at_589_nm_per_μm": 12, "efficiency_of_an_ideal_solar_cell_0.5_μm_thick_by_direct_absorption_percent": 19.4}, "structure": {"cell": {"a": 5.196, "c": 4.903}, "sites": [["Sr", "2e", 0, 0.5, 0.5], ["Ca", "1a", 0, 0, 0], ["Bi", "1c", 0.5, 0.5, 0], ["N", "1b", 0, 0, 0.5]], "relaxed_in": "r²SCAN+rVV10", "starting_structure": "a calculated one from the Alexandria database"}, "ground_state": {"method": "r²SCAN+rVV10", "program": "dft", "energy_above_hull_meV_per_atom": 16, "magnetic_order": "none"}, "notes_on_the_results": {"notes": ["Spin–orbit coupling takes much of HSE06's gap, so this spectrum, which lacks it, may be far from the real one.", "Every transition is moved up by 0.26 eV, which makes the least direct gap 0.64 eV, as in HSE06. That is also its band gap.", "The transition across r²SCAN+rVV10's least direct gap, at Γ, is allowed: its Kane energy 2|p|²/m is 1.96 eV, as a mean over polarisations (2.9 across c and 0.00 along c). That is summed over the 2 transitions within about 0.03 eV of the lowest.", "Some polarisation reaches 1 per μm at 0.66 eV, and at 1.00 eV all of them do, a spread of 0.34 eV. By axis, it is first reached at 0.66 eV across c and 1.00 eV along c.", "Up to 8 eV, the mean ε₂, smoothed, has peaks of 12 at 4.0 eV and 12 at 4.8 eV.", "Light of 589 nm lies above the direct gap, so the index there is the real part of a complex one, which we haven't tested and which can change fast with the wavelength. The mean index doesn't rise from 656 nm to 486, where it is 3.43 and 3.39, so it has no Abbe number.", "Sunlight (AM1.5G) offers 61.2 mA/cm² above the band gap of 0.64 eV, of which a film 500 nm thick on a mirror, with no reflection at its front, absorbs 58.0. With only the radiative loss of a perfect absorber with that gap, a film's efficiency would be 19.4%.", "Spin–orbit coupling, which is left out, narrows the least direct gap by 0.43 eV, and may move the onsets by as much. A solar cell's efficiency could be far from this one.", "Spin–orbit coupling may invert these bands, which would make this spectrum's edge false."]}, "run_times": {"this_property": ["HSE06 single point (5 atoms, 108 k-points): 8 s on 16 vCPUs (AMD EPYC).", "r²SCAN+rVV10 single point with independent-particle optics, 2 runs (5 atoms, 250 k-points): 15 s (1 k-point for the optics, 23 empty bands) and 71 s (40 empty bands) on 4 vCPUs (AMD EPYC).", "Together these used 7.9 vCPU-minutes."]}}